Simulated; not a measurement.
{"formula": "CsPaOSe2", "space_group": "P2_1/m", "property": "band gap", "method": {"name": "HSE06, without phonons or spin–orbit coupling, but for the values that name the coupling", "program": "dft", "known_error": "In our three tests on gaps that end in an empty f level, HSE06 without spin–orbit coupling lay 0 to 1.1 eV above the measured optical gap."}, "notes": ["The change that spin–orbit coupling makes to the gap is from HSE06 made self-consistent with it.", "Coordinates of k are in the reciprocal axes of the conventional cell.", "The remaining notes are on the crystal's structure and ground state.", "Few compounds of Pa have been made, so a missing competing phase is likelier than usual."], "structure": {"cell": {"a": 8.067, "b": 4.305, "c": 9.522, "beta": 105.86}, "sites": [["Cs", "2e", 0.1869, 0.25, 0.3128], ["Pa", "2e", 0.3119, 0.25, 0.8276], ["O", "2e", 0.073, 0.25, 0.7755], ["Se", "2e", 0.6607, 0.25, 0.3563], ["Se", "2e", 0.6803, 0.25, 0.9613]], "relaxed_in": "r²SCAN+rVV10", "starting_structure": "a calculated one from the Alexandria database"}, "values": {"band_gap_eV": 3.08, "gap_type": "direct", "valence_top_at": "zone-boundary point k = (0.5, 0, 0)", "conduction_bottom_at": "zone-boundary point k = (0.5, 0, 0)", "least_direct_gap_eV": 3.08, "band_gap_with_spin_orbit_eV": 3.0, "gap_type_with_spin_orbit": "indirect", "least_direct_gap_with_spin_orbit_eV": 3.03}, "ground_state": {"method": "r²SCAN+rVV10", "program": "dft", "energy_above_hull_meV_per_atom": 36, "band_gap_eV": 2.24, "band_gap_with_spin_orbit_eV": 2.05, "magnetic_order": "none"}, "notes_on_the_results": {"notes": ["The valence bands are as high at Γ, to within 0.01 eV."]}, "run_times": {"this_property": ["HSE06 single point with band energies, 2 runs (10 atoms): 37 s (12 k-points, bands at 3 k-points) and 2.1 min (36 k-points, bands at 5 k-points) on 16 vCPUs (AMD EPYC).", "HSE06+SOC single point with band energies (10 atoms, 12 k-points, bands at 3 k-points): 3.7 min on 16 vCPUs (AMD EPYC).", "Together these used 1.7 vCPU-hours."]}}